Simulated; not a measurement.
{"formula": "GaBr3", "space_group": "P2_1/c", "property": "relaxed structure and ground state", "method": {"name": "revPBE", "program": "dft", "in_general": "The crystal is relaxed with density functional theory in a plane-wave PAW code, using revPBE, a GGA functional, with spin. DFT starts from a learned potential's guess (PET-MAD or PET-OMat) where that lies near the starting structure, and from the starting structure too where the guess goes far. A few collinear magnetic orders are tried wherever a moment survives, and the relaxation keeps the starting symmetry unless such an order lowers it. All this is at 0 K, for perfectly ordered crystals, without zero-point energy, spin–orbit coupling, a Hubbard U or long-range dispersion forces."}, "caution": "Some of these results are doubtful; see the notes after them.", "values": {"volume_Å3_per_atom": 68.76, "density_g_per_cm3": 1.87, "formation_energy_eV_per_atom": -0.889, "band_gap_eV": 3.62, "least_direct_gap_eV": 3.62, "magnetic_order": "none"}, "structure": {"cell": {"a": 10.235, "b": 8.266, "c": 13.847, "beta": 110.08}, "sites": [["Ga", "4e", 0.1785, 0.0346, 0.0512], ["Br", "4e", 0.0281, 0.6519, 0.4141], ["Br", "4e", 0.2755, 0.272, 0.4773], ["Br", "4e", 0.3113, 0.6141, 0.6905]], "relaxed_in": "revPBE", "starting_structure": "a measured one from the Crystallography Open Database", "before_relaxation": {"space_group": "P2_1/c", "cell": {"a": 8.874, "b": 5.637, "c": 11.006, "beta": 107.81}, "sites": [["Ga", "4e", 0.2005, 0.0022, 0.0496], ["Br", "4e", 0.0014, 0.7233, 0.385], ["Br", "4e", 0.3276, 0.2485, 0.4531], ["Br", "4e", 0.3297, 0.7439, 0.7096]]}}, "measured": ["Measured at an unlisted temperature: a = 8.874 Å, b = 5.637 Å, c = 11.006 Å and β = 107.81° (Zeitschrift für Kristallographie 219, 88, 2004; COD 8103998). The relaxed volume is 109.9% larger. In the measured cell, the relaxed fractional coordinates put the farthest atom 0.77 Å from its measured place."], "notes_on_the_results": {"notes": ["Relaxed GaBr₃: space group P2_1/c, 16 atoms in the primitive cell, 68.76 Å³ per atom, 1.87 g/cm³", "Neighbours: Ga has 4 Br (2 at 2.30 and 2 at 2.52 Å) [GaBr₄ tetrahedron, angles 93 to 122°]. Br1 has 2 Ga at 2.52 Å (87° apart). Br2 has 1 Ga at 2.30 Å. Br3 has 1 Ga at 2.30 Å. The shortest Ga–Ga distance is 3.48 Å.", "The strongest bonds, judged by their lengths, form separate Ga₂Br₆ groups, and the shortest contact between those is Br–Br at 5.20 Å.", "DFT ends in this structure from a learned potential's guess, which lay near the starting structure.", "Formation energy: −0.889 eV per atom, from α-Ga (space group Cmce) and solid Br₂ (space group Cmce).", "Magnetism: no moments survive from a start with parallel spins.", "Band gap (revPBE): 3.62 eV, direct, at a point near k = (0, 0.2, 0). The valence bands are as high at Γ, to within 0.01 eV. Here k is in the reciprocal axes of the conventional cell."], "on_the_method": {"caveats": ["Its layers, chains or molecules are all but unbound in this functional, so its volume probably depends on where the relaxation stopped."]}}, "run_times": {"this_calculation": ["revPBE single point (16 atoms, 24 k-points, spin-polarised): 11 s on 4 vCPUs (AMD EPYC).", "revPBE relaxation (16 atoms, 24 k-points, 21 steps): 93 s on 4 vCPUs (AMD EPYC).", "revPBE relaxation, 2 runs (16 atoms, 2 steps): 5 s (12 k-points) and 8 s (36 k-points) on 16 vCPUs (AMD EPYC).", "revPBE single point with band energies, 2 runs (16 atoms, 12 k-points): 18 s (bands at 48 k-points) and 24 s (bands at 64 k-points) on 16 vCPUs (Intel Xeon).", "Together these used 22 vCPU-minutes."]}}